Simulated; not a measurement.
{"formula": "ScZr2As3", "space_group": "C2/m", "property": "relaxed structure and formation energy", "method": {"name": "r²SCAN", "program": "dft", "known_error": "On compounds other than oxides and halides in our tests, it missed measured formation enthalpies by 0.06 eV per atom and volumes by 1.6% on average. Its competing phases and elements may have used any of our builds. Put on one zero, their energies agreed within 0.13 meV per atom in nine of ten, but about one magnetic run in fifty ended in another state."}, "notes": ["A learned potential took the relaxation's first steps, and DFT finished it. No distortion of lower symmetry was looked for, except any that an order of spins or orbitals brings, so the crystal may be unstable against one.", "The hull is built from a list of measured and predicted phases of these elements, in the same method. Most of those were relaxed by a learned potential and then loosely by DFT, which in a few left the potential's cell as it was.", "In our tests the cohesive energies of 22 transition metals missed by 0.4 eV per atom on average, and a compound carries its elements' errors in proportion.", "The states at the Fermi level are averaged over about 0.1 eV.", "A label such as Sc1 counts that element's sites, in the structure's order.", "The formation energy is relative to hcp Sc (ferromagnetic in r²SCAN, unlike the real metal; the moments lower that metal by about 40 meV per Sc atom), ω-Zr (lower in r²SCAN than its usual form) and black As (not its usual form).", "Our list of phases has no other structure of this formula, so none was compared."], "structure": {"cell": {"a": 14.672, "b": 3.852, "c": 9.341, "beta": 107.24}, "sites": [["Sc", "2a", 0, 0, 0], ["Sc", "2d", 0, 0.5, 0.5], ["Zr", "4i", 0.1693, 0, 0.8368], ["Zr", "4i", 0.3313, 0, 0.6643], ["As", "4i", 0.0278, 0, 0.3048], ["As", "4i", 0.3065, 0, 0.3611], ["As", "4i", 0.3619, 0, 0.9724]], "relaxed_in": "r²SCAN", "before_relaxation": {"source": "a calculated one from the Alexandria database", "space_group": "C2/m", "cell": {"a": 14.763, "b": 3.854, "c": 9.379, "beta": 107.69}, "sites": [["Sc", "2a", 0, 0, 0], ["Sc", "2d", 0, 0.5, 0.5], ["Zr", "4i", 0.1693, 0, 0.8381], ["Zr", "4i", 0.3308, 0, 0.6624], ["As", "4i", 0.0278, 0, 0.3048], ["As", "4i", 0.307, 0, 0.3602], ["As", "4i", 0.3624, 0, 0.9716]]}}, "values": {"formation_energy_eV_per_atom": -1.36, "energy_above_hull_meV_per_atom": 63, "cohesive_energy_eV_per_atom": 5.36, "band_gap_eV": 0.0, "states_at_fermi_level_per_eV_per_atom": 0.35, "unenhanced_sommerfeld_coefficient_mJ_per_K2_per_mol_of_atoms": 0.83, "density_g_per_cm3": 5.96, "volume_Å3_per_atom": 21.01, "magnetic_order": "none", "dimensions_of_bonding": 3, "is_polar": false, "nearest_neighbours_Å": {"Zr–As": 2.73, "Sc–As": 2.75}, "neighbours": {"Sc1 and Sc2": "6 As at 2.75 to 2.76 Å and 2 Zr at 3.28 Å [ScAs₆ octahedron]", "Zr1": "6 As at 2.73 to 2.80 Å, 5 Zr (1 at 3.24, 2 at 3.79 and 2 at 3.85 Å) and 1 Sc at 3.28 Å [ZrAs₆ octahedron]", "Zr2": "6 As (3 at 2.75 and 3 at 2.78 Å), 1 Zr at 3.24 Å and 1 Sc at 3.28 Å [ZrAs₆ octahedron]", "As1": "3 Sc (1 at 2.75 and 2 at 2.76 Å) and 3 Zr (2 at 2.78 and 1 at 2.80 Å)", "As2": "5 Zr (3 at 2.75 and 2 at 2.76 Å) and 1 Sc at 2.75 Å", "As3": "4 Zr (1 at 2.73, 2 at 2.75 and 1 at 2.78 Å) and 2 Sc at 2.75 Å"}, "shortest_distances_of_other_pairs_Å": {"Sc–Sc": 3.85}, "lowest_mixture_of_other_formulas": [{"formula": "ZrAs", "space_group": "P6_3/mmc", "share_of_atoms": 0.6, "formation_energy_eV_per_atom": -1.332, "structure_is_from": "the Materials Project"}, {"formula": "Sc5ZrAs6", "space_group": "C2/m", "share_of_atoms": 0.4, "formation_energy_eV_per_atom": -1.56, "structure_is_from": "Alexandria"}], "energy_above_that_mixture_meV_per_atom": 63}, "notes_on_the_results": {"notes": ["Through its 6 As, each Sc shares faces with 2 Zr, edges with 2 Sc and 4 Zr, and corners with 4 Sc (Sc–As–Sc 133°) and 8 Zr. Through its 6 As, each Zr shares faces with 1 Sc and 1 Zr, edges with 2 Sc and 4 Zr, and corners with 4 Sc and 8 Zr (Zr–As–Zr 132 to 133°).", "No lower state came from starting with parallel or opposed spins."]}, "run_times": {"relaxation_and_ground_state": ["The learned potential PET-MAD, first guess at the structure, which DFT may not use (12 atoms): 13 s on 4 vCPUs (AMD EPYC).", "r²SCAN single point, 4 runs (12 atoms): from 13 s (120 k-points, light settings) to 15 s (144 k-points, light settings) on 4 vCPUs (AMD EPYC), summing to 58 s.", "r²SCAN single point, 9 runs: from 9 s (12 atoms, 120 k-points, spin-polarised, light settings) to 28 s (24 atoms, 72 k-points, spin-polarised, light settings) on 16 vCPUs, summing to 2.3 min.", "r²SCAN relaxation (12 atoms, 144 k-points, 5 steps): 18 s on 16 vCPUs (AMD EPYC).", "r²SCAN single point with band energies (12 atoms, 200 k-points, bands at 285 k-points): 22 s on 16 vCPUs (AMD EPYC).", "Together these used 52 vCPU-minutes."]}}